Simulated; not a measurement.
{"formula": "Bi3As", "space_group": "Pmm2", "property": "Bader charges", "method": {"name": "r²SCAN+rVV10, with Bader's analysis of the density", "program": "our DFT code", "known_error": "In our tests on over 100 crystals, our DFT code's and VASP's mean charges of an element differed by 0.01 e in the median, and by about 0.3 e at most, in perchlorates, where our DFT code's match a calculation with all the electrons."}, "notes": ["Sites are numbered by element in the order of the structure's list, and are given only where an element's atoms differ by 0.05 e or more.", "A Bader charge is not an oxidation state: in a salt it's usually smaller, and in an alloy it also counts how the atoms share the space.", "Our own script averages the atoms' charges, and gives any maximum of the density on a bond between two like atoms of a non-metal or metalloid to those atoms.", "Electrons between the atoms, as in an electride, count as an atom's unless the density has a maximum there.", "The values leave out spin–orbit coupling."], "caution": "The crystal's structure or ground state is in some doubt; see the notes after the results.", "structure": {"cell": {"a": 4.287, "b": 6.219, "c": 4.833}, "sites": [["Bi", "1a", 0, 0, 0], ["Bi", "1b", 0, 0.5, 0.1226], ["Bi", "1c", 0.5, 0, 0.5674], ["As", "1d", 0.5, 0.5, 0.4986]], "relaxed_in": "r²SCAN+rVV10", "starting_structure": "a calculated one from the Alexandria database"}, "values": {"mean_charges_e": {"Bi": 0.18, "As": -0.54}, "charges_of_unlike_sites_e": {"Bi1": -0.06, "Bi2": 0.38, "Bi3": 0.22}, "mean_basin_volumes_Å3": {"Bi": 32.7, "As": 30.8}}, "ground_state": {"method": "r²SCAN+rVV10", "program": "our DFT code", "energy_above_hull_meV_per_atom": 66, "magnetic_order": "none"}, "notes_on_the_results": {"notes": ["The remaining notes are on the crystal's structure and ground state.", "Another structure of this formula, one built by analogy with a form of Bi₃Sb, in space group R3m, lies 27 meV per atom below the crystal."]}, "run_times": {"this_property": ["Our DFT code, r²SCAN+rVV10 single point with Bader charges (4 atoms, 1,638 k-points): 19 s on 16 vCPUs (Intel Xeon)."]}}